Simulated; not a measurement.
{"formula": "K2MoBr6", "space_group": "I4/m", "property": "magnetic ground state among collinear orders", "method": {"name": "r²SCAN+U+rVV10 (U = 2.7 eV on Mo)", "program": "dft", "known_error": "On oxides and halides with a U in our tests, it told rightly whether a magnet has a net moment or is an antiferromagnet in 158 of 184, missed measured ordered moments by 0.3 μB on average, and gave an order to 10 of 11 that really have none. Its competing phases and elements may have used any of our builds. Put on one zero, their energies agreed within 0.13 meV per atom in nine of ten, but about one magnetic run in fifty ended in another state."}, "notes": ["The moments are spins alone, and a site's is that within a sphere whose radius is about 0.4 of its atom's shortest bond. That holds only a third to three quarters of a 4d or 5d ion's spin."], "caution": "Some of these results are doubtful; see the notes after them.", "values": {"magnetic_order": "antiferromagnetic", "kind_of_order_is_decided_in_this_method": true, "net_moment_μB_per_formula_unit": 0.0, "site_moments_μB": {"Mo": [1.63, -1.63]}, "list_of_orders": [{"order": "the ground state's order (spins opposed in all of the Mo–Mo pairs at 6.99 Å and half at 7.48 Å)", "energy_meV_per_magnetic_atom": -3.5}, {"order": "spins opposed in none of the Mo–Mo pairs at 6.99 Å and all at 7.48 Å", "energy_meV_per_magnetic_atom": -2.8}, {"order": "spins opposed in half of the Mo–Mo pairs at 6.99 Å and half at 7.48 Å", "energy_meV_per_magnetic_atom": -2.6}, {"order": "parallel spins", "energy_meV_per_magnetic_atom": 0}]}, "structure": {"cell": {"a": 6.988, "c": 11.233}, "sites": [["K", "4d", 0, 0.5, 0.25], ["Mo", "2a", 0, 0, 0], ["Br", "4e", 0, 0, 0.2322], ["Br", "8h", 0.1918, 0.3079, 0]], "relaxed_in": "r²SCAN+U+rVV10 (U = 2.7 eV on Mo)", "starting_structure": "a calculated one, made by putting other elements into a structure from the Materials Project or the Crystallography Open Database and relaxing it with the learned potential PET-OMat"}, "ground_state": {"method": "r²SCAN+U+rVV10", "program": "dft", "energy_above_hull_meV_per_atom": 0}, "notes_on_the_results": {"notes": ["By their coarse meshes of k-points, the list's energies can be several meV off.", "Spins are opposed in all of the Mo–Mo pairs at 6.99 Å and in half at 7.48 Å. The spins form alternating (110) layers, 4.9 Å apart. With its spins parallel, the net moment is 2.00 μB per formula unit, which counts the spin outside the spheres too.", "This is the lowest state found from five collinear starts. The list's distances and energies, per Mo, are from rougher runs with fewer k-points, on the structure relaxed from parallel spins. With the full k-points, and relaxed only where that promised a gain, this state lies 2.9 meV per Mo below parallel spins. Relaxing this order promised next to no gain, so its structure is the one to which the parallel start relaxed. The list leaves out the state without moments, which lies at +1868.", "The electrons with a U may settle in several states, and this is the lowest that a search found in this cell.", "The gap in r²SCAN+U+rVV10 may be too narrow, but a U on Mo or W can also open a gap in a crystal that is really a metal."]}}